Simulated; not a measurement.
{"formula": "SrSnTa2O7", "space_group": "I-4m2", "property": "Seebeck coefficient against doping and temperature", "of": {"carriers": "holes"}, "method": {"name": "Boltzmann equation at a constant relaxation time, on r²SCAN's bands with spin–orbit coupling", "program": "The DFT code and BoltzTraP2 26.3.1", "known_error": "In our tests on 18 doped crystals with gaps under 1 eV in r²SCAN, it missed 76 measured coefficients by 24 μV/K in the median, and nine in ten by under 100. Our checks add no k-points between the lines that a note describes, so a value can occasionally be off by several times what they show, above all where many bands cross near an edge, as in a supercell."}, "notes": ["Each mass is that of one parabolic band with as many holes and the same conductivity or Seebeck coefficient. Those are of the holes alone, and count the undoped crystal's own among them.", "While one sign of carrier conducts, the coefficient depends on how the relaxation time changes with energy, and not on its length. The second set of values has scattering in proportion to the density of states, which in doped crystals missed measurements by more, nearly always falling short, and sometimes had the wrong sign.", "The highest power factor is sought among the dopings of 10¹⁷ to 10²¹ per cm³ that give the coefficient the carriers' own sign, and leave the Fermi level within 0.5 eV of the gap.", "Doping only moves the Fermi level in the static crystal's bands, which is crude at 10²¹ per cm³. Phonon drag and polarons are left out, and whether the crystal can be so doped or so heated isn't calculated."], "caution": "Some of these results are doubtful; see the notes after them.", "values": {"net_doping_per_cm3": [1e+18, 1e+19, 1e+20, 1e+21], "seebeck_coefficient_microvolt_per_K": {"300 K": [546, 347, 151, 22], "600 K": [579, 407, 209, 43], "900 K": [-74, 386, 244, 64]}, "seebeck_coefficient_with_scattering_by_density_of_states_microvolt_per_K": {"300 K": [542, 344, 147, 16], "600 K": [548, 400, 202, 33], "900 K": [-203, 342, 233, 49]}, "seebeck_coefficient_by_axis_microvolt_per_K": {"a": {"300 K": [546, 347, 151, 22], "600 K": [579, 407, 209, 43], "900 K": [-74, 386, 244, 64]}, "c": {"300 K": [null, null, null, 54], "600 K": [null, null, 299, 109], "900 K": [106, 514, 358, 172]}}, "conductivity_over_relaxation_time_1e18_per_ohm_m_s": {"300 K": [0.025, 0.24, 2.4, 20], "600 K": [0.024, 0.24, 2.3, 20], "900 K": [0.1, 0.24, 2.2, 19]}, "conductivity_over_relaxation_time_by_axis_1e18_per_ohm_m_s": {"a": {"300 K": [0.037, 0.37, 3.6, 30], "600 K": [0.036, 0.35, 3.5, 30], "900 K": [0.16, 0.36, 3.4, 29]}, "c": {"300 K": [null, null, null, 0.024], "600 K": [null, null, 0.00095, 0.027], "900 K": [4.9e-05, 0.00014, 0.0014, 0.033]}}, "undoped_seebeck_coefficient_microvolt_per_K": {"600 K": -306, "900 K": -228}, "undoped_seebeck_coefficient_with_scattering_by_density_of_states_microvolt_per_K": {"600 K": -471, "900 K": -316}, "undoped_seebeck_coefficient_by_axis_microvolt_per_K": {"a": {"600 K": -306, "900 K": -229}, "c": {"600 K": -365, "900 K": -72}}, "undoped_conductivity_over_relaxation_time_1e18_per_ohm_m_s": {"600 K": 0.0068, "900 K": 0.11}, "undoped_conductivity_over_relaxation_time_by_axis_1e18_per_ohm_m_s": {"a": {"600 K": 0.01, "900 K": 0.17}, "c": {"600 K": 3.3e-06, "900 K": 5.1e-05}}, "undoped_carriers_of_each_sign_per_cm3": {"600 K": 8.4e+16, "900 K": 1.5e+18}, "fermi_level_below_the_valence_band_top_eV": {"300 K": [-0.11, -0.05, 0.03, 0.3], "600 K": [-0.26, -0.14, -0.01, 0.3], "900 K": [-0.37, -0.24, -0.05, 0.29]}, "conductivity_mass_in_electron_masses": {"300 K": [1.1, 1.1, 1.2, 1.4], "600 K": [1.2, 1.2, 1.2, 1.4], "900 K": [1.2, 1.2, 1.3, 1.4]}, "seebeck_mass_in_electron_masses": {"300 K": [1.5, 1.5, 1.3, 0.72], "600 K": [1.2, 1.2, 1.1, 0.73], "900 K": [1.0, 1.0, 1.0, 0.73]}, "highest_power_factor_over_relaxation_time_1e10_W_per_m_K2_s": {"300 K": 5.6, "600 K": 11, "900 K": 15}, "doping_at_that_power_factor_per_cm3": {"300 K": 8e+19, "600 K": 2e+20, "900 K": 2e+20}, "seebeck_coefficient_at_that_power_factor_microvolt_per_K": {"300 K": 170, "600 K": 171, "900 K": 173}, "gap_of_these_bands_eV": 0.74}, "structure": {"cell": {"a": 3.952, "c": 20.946}, "sites": [["Sr", "2a", 0, 0, 0], ["Sn", "2c", 0, 0.5, 0.25], ["Ta", "4e", 0, 0, 0.4007], ["O", "2b", 0, 0, 0.5], ["O", "4e", 0, 0, 0.3099], ["O", "4f", 0, 0.5, 0.0915], ["O", "4f", 0, 0.5, 0.5879]], "relaxed_in": "r²SCAN", "starting_structure": "a calculated one from the Alexandria database"}, "ground_state": {"method": "r²SCAN", "program": "dft", "energy_above_hull_meV_per_atom": 126, "magnetic_order": "none"}, "notes_on_the_results": {"notes": ["The undoped crystal's own electrons and holes change the coefficient by 10 μV/K or more up to 10¹⁸ per cm³ at 600 K and up to 10¹⁹ at 900 K, and the second set's often at heavier doping and lower temperature too. Those values, of which some even have their sign reversed, hang on the gap, and on giving electrons and holes the same relaxation time. r²SCAN usually makes a gap too narrow. HSE06 gives these bands a gap of 1.33 eV.", "The bands have a gap of 0.74 eV, against a gap of 0.76 eV without spin–orbit coupling.", "Within 0.3 eV of their top, the valence bands have maxima at the zone-boundary point k = (0.5, 0.5, 0.5) (one valley, in one spin–orbit branch) and at the zone-boundary point k = (0.5, 0.5, 0) (one valley, in one spin–orbit branch). Here k is in the reciprocal axes of the conventional cell. Valleys with a barrier of under 15 meV between them count as one. Where the coupling parts the spins, a valley that is named for a point may lie beside it. Where two bands cross, the interpolation can make the crossing look like a valley.", "The sums count the calculated bands' states within 1.2 eV of the band edges, with BoltzTraP2's limit on the Fermi function's argument (fd._FD_XMAX) set to 60. For the second set, our script finds the mean squared velocity at each energy in bins of 0.005 meV, on up to eight randomly shifted k-meshes.", "BoltzTraP2 interpolated the bands from 331 k-points that symmetry leaves distinct, and misses further points near the edges by about 1 meV. The crystal's lattice planes lie up to 10.5 Å apart, so each k-point near a band edge was put on a line of 16 across the zone, at right angles to those planes. As a check, the sums were repeated with lines of half as many, and with a Fourier series that is smoother from one line to the next, each time with other random shifts. That changes the given tables of Seebeck coefficients and conductivities by 5% or less, with a coefficient's size taken as at least 86 μV/K and at most 500. Any that it changes by over 5%, or doesn't give, is null, as is an axis's coefficient wherever its conductivity is. So is any mass or power factor that rests on one, or itself changes by over 10%, or whose best doping isn't settled.", "The undoped values hang on the gap, and the coefficient above all on the assumption that electrons and holes have the same relaxation time. At 600 K they hold only for a perfect crystal, since a real one's defects can outnumber so few carriers. At 300 K so few carriers cross the gap that they aren't given.", "The values without an axis are for grains of all orientations side by side. It can conduct under 5% as well along c as it does at best, so the coefficient there is of little use, and a few carriers of the other sign can set it.", "The remaining notes are on the crystal's structure and ground state.", "At its size, the gap in r²SCAN is typically 20 to 40% too narrow, by our tests, and can be under half the real one."]}, "run_times": {"this_property": ["r²SCAN+SOC single point with band energies, 3 runs (11 atoms, 128 k-points): from 18 s (bands at 35 k-points) to 28 s (bands at 84 k-points) on 16 vCPUs (Intel Xeon), summing to 70 s.", "r²SCAN+SOC single point with band energies (11 atoms, 128 k-points, bands at 199 k-points): 3.5 min on 4 vCPUs (Intel Xeon).", "BoltzTraP2, band interpolation and Boltzmann transport, 3 runs (11 atoms, 10 bands): from 11 s (188 irreducible k-points) to 13 s (331 irreducible k-points) on 4 vCPUs (AMD EPYC), summing to 36 s.", "BoltzTraP2, band interpolation and search for valleys (11 atoms, 10 bands, 138 irreducible k-points): 2 s on 4 vCPUs (Intel Xeon).", "Together these used 35 vCPU-minutes."]}}